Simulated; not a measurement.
{"formula": "Ba(IO3)2·H2O", "space_group": "C2/c", "property": "point defect", "of": {"defect": "Ba vacancy"}, "method": {"name": "r²SCAN supercell at one k-point, searched from several starting structures in PBEsol, corrected for its size, and set against HSE06's band edges", "program": "VASP 6.6.1, with our DFT code for the band edges and the permittivity, and pydefect 0.10.1 for the correction"}, "notes": ["The band edges are HSE06's, by our DFT code, 5.2 eV apart. Aligned by the mean electrostatic potential, HSE06's valence-band top lies 0.66 eV below r²SCAN's, and its conduction-band bottom 0.35 eV above r²SCAN's, whose gap is 4.20 eV with the supercell's settings. These values leave out spin–orbit coupling, which narrows the ground state's gap by 0.05 eV. Unless it is said below, a deep level stays put while those edges move, so its depth changes by that edge's shift.", "Only the nearest neighbours are listed, so longer bonds may be left out.", "The remaining notes are on the crystal's structure and ground state.", "The gap in r²SCAN is typically 20 to 30% too narrow, by our tests."], "caution": "Some of these results are doubtful; see the notes after them.", "values": {"stable_charges": null, "transition_levels": null, "formation_energy_with_fermi_level_at_valence_band_top_eV": null, "formation_energy_with_fermi_level_in_mid_gap_eV": null}, "structure": {"cell": {"a": 13.22, "b": 8.024, "c": 9.031, "beta": 131.3}, "sites": [["Ba", "4e", 0, 0.14, 0.25], ["H", "8f", 0.033, 0.2647, 0.8625], ["I", "8f", 0.1861, 0.4641, 0.6961], ["O", "4e", 0, 0.8045, 0.25], ["O", "8f", 0.0871, 0.3444, 0.0926], ["O", "8f", 0.1467, 0.0493, 0.6335], ["O", "8f", 0.1847, 0.4076, 0.5007]], "relaxed_in": "r²SCAN", "starting_structure": "a measured one from the Crystallography Open Database"}, "ground_state": {"method": "r²SCAN", "program": "our DFT code", "energy_above_hull_meV_per_atom": 0, "magnetic_order": "none"}, "notes_on_the_results": {"notes": ["Charges from +2 to −2 were calculated, in a supercell of 96 atoms whose images lie 12.1 Å apart. There, at one mean-value k-point, away from Γ, VASP relaxed 42 defect structures with PBEsol, and then, with r²SCAN, the best at each charge that the defect held. A relaxation stops, often at its first step in the second functional, once it is predicted to gain under 4 meV more in the first or 8 meV in the second, and that gain is counted. One that runs out of steps may have up to 50 meV left. The size correction (after Kumagai and Oba) uses a static permittivity taken as 7 to 28 by axis. In our DFT code's perturbation theory with r²SCAN a polar vibration is too near zero in frequency to fix the permittivity, and that vibration is taken as real and very soft.", "The defect's levels aren't settled, since at a charge of +2 and +1 the whole cell rearranged. Started from the same rearrangement, the perfect supercell gains nothing that matters in PBEsol, so the rearrangement is the defect's own, and reaches too far for this cell.", "The study goes on without counting those runs of the defect, so none of the numbers below is settled. That leaves no calculated state at a charge of +2 and +1, though one there may be stable. It may lie far lower, so any formation energy below may be far too high, and any charge beyond those that were calculated is a guess. As the Fermi level rises through the gap, the defect's charge goes from 0 to −2. (0/−2) lies 1.89 eV above the valence-band top and 3.33 eV below the conduction-band bottom. It takes more than one electron at once (negative U), and there the charge −1 lies 0.62 eV higher.", "At a charge of −2, its 11 nearest O (at first 2.69 to 3.19 Å away) move by up to 0.3 Å outwards. At a charge of 0, one H atom nearby moves 2.0 Å, and then has 1 O at 0.98 Å, and two O have formed a bond of 1.43 Å.", "Formation energy, not settled: 2.62 eV with the Fermi level in mid-gap (4.05 eV at the valence-band top and −2.60 eV at the conduction-band bottom), with a chemical potential, counted from the element at 0 K, of −6.98 eV for Ba, in equilibrium with I₂ gas at 1000 K and 1 bar, solid Ba(IO₃)₂ from the Materials Project and solid Ba₅I₂O₁₂ from the Materials Project. By these energies the crystal can't form from H₂, I₂ and O₂ at 1000 K and 1 bar (−0.71 eV for H, −1.06 eV for I and −1.10 eV for O), so the growth that needs the least of those gases is taken, whether or not it is the best. Where the energy is below zero, the defect would form until it had moved the Fermi level.", "At a charge of +2, +1 and 0 at least one starting structure didn't settle, or rearranged the whole cell, and is left out. At a charge of 0 or above, the vacancy's holes can bond the anions around it in many ways. So further starting structures brought those anions together, or moved one towards the empty site. The most promising new structures, if any, were also relaxed in r²SCAN, and count where it finds them clearly lower. A still lower one isn't ruled out. Not every starting structure settled in the search for a distortion that traps a hole at a charge of −2, so a lower state at a charge of −1 may have been missed.", "These further numbers aren't settled. States at a charge of +2 and +1 aren't counted, since the whole cell rearranged. If they are counted, then by r²SCAN's own states, at +2, +1, 0, −1 and −2, (+2/+1) lies 1.08 eV above the valence-band top, and (+1/0) lies 1.23 eV above the valence-band top. At a charge of −1 the search for a trapped hole found one that is bound by 2.28 eV, but without the hole that structure relaxes in PBEsol to 0.38 eV below the counted one at −2. The distortion that traps the hole costs 1.20 eV, so that its light would peak at 1.73 eV."], "on_the_method": {"known_error": "This sort of defect wasn't checked systematically, but donors' levels deeper than 0.1 eV were 0.4 eV from measured ones on average, and anion vacancies' 0.6 eV; formation energies were 0.5 eV off for Schottky and Frenkel pairs, nearly all in halides, and a like calculation of neutral oxygen vacancies was 0.8 eV off."}}, "run_times": {"this_property": ["Our DFT code, r²SCAN single point (24 atoms, 3×3×3 k-mesh): 16 s on 4 vCPUs (Intel Xeon).", "Our DFT code, HSE06 single point with band energies (24 atoms, 16 k-points, bands at 2 k-points): 41 s on 16 vCPUs (AMD EPYC).", "Our DFT code, r²SCAN single point with band energies (24 atoms, 60 k-points, bands at 4 k-points): 8 s on 16 vCPUs (AMD EPYC).", "Our DFT code, r²SCAN DFPT Γ-point phonons, permittivity and Born charges with their ground state (24 atoms, 3×3×3 k-mesh, further k-points of its own for the field's response): 44 s on 16 vCPUs (AMD EPYC).", "pydefect, finite-size charge corrections, 30 runs: 2 to 7 s each on 4 vCPUs, summing to 88 s.", "Its runs, timed or not, include those on the perfect crystal, and any on an element, but not those behind its hull of competing phases."]}}